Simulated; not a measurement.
{"formula": "TaMo2Te2Se4", "space_group": "P3m1", "property": "plasma frequency and Fermi velocity", "method": {"name": "r²SCAN+rVV10", "program": "The DFT code and BoltzTraP2 26.3.1", "known_error": "In our tests on 28 metals, its plasma frequencies missed the measured ones by 13% in the median and were mostly too high, most of all in the magnets Fe and FeSn, at 1.7 and 2.6 times the measured."}, "notes": ["BoltzTraP2 interpolated the bands from 2260 irreducible k-points. The sums over the Fermi surface are at 300 K, without spin–orbit coupling. The plasma frequency is Drude's, unscreened. All electrons are taken to have one mean free path λ, which isn't calculated. Correlations that make electrons heavier are left out.", "These are the figures of the magnetic order that is given, and can change much with that order.", "The remaining notes are on the crystal's structure and ground state.", "r²SCAN+rVV10 can give a metal moments that are too large, or that the real one lacks, and can choose the wrong order."], "caution": "Some of these results are doubtful; see the notes after them.", "values": {"plasma_frequency_eV": 1.29, "rms_fermi_velocity_1e5_m_per_s": 3.37, "resistivity_times_mean_free_path_1e-16_ohm_m2": 110, "lowest_plasma_frequency_eV": 0.03, "highest_plasma_frequency_eV": 1.58, "resistivity_times_mean_free_path_along_best_axis_1e-16_ohm_m2": 73.7, "resistivity_times_mean_free_path_along_worst_axis_1e-16_ohm_m2": null, "spin_polarisation_of_current_percent": -37}, "structure": {"cell": {"a": 3.387, "c": 21.053}, "sites": [["Ta", "1a", 0, 0, 0], ["Mo", "1a", 0, 0, 0.3607], ["Mo", "1b", "1/3", "2/3", 0.6683], ["Te", "1b", "1/3", "2/3", 0.0937], ["Te", "1b", "1/3", "2/3", 0.9064], ["Se", "1a", 0, 0, 0.5908], ["Se", "1a", 0, 0, 0.7458], ["Se", "1b", "1/3", "2/3", 0.2832], ["Se", "1b", "1/3", "2/3", 0.4382]], "relaxed_in": "r²SCAN+rVV10", "starting_structure": "a calculated one from the Alexandria database"}, "ground_state": {"method": "r²SCAN+rVV10", "program": "dft", "energy_above_hull_meV_per_atom": 106, "magnetic_order": "ferromagnetic", "kind_of_order_is_decided_in_this_method": false}, "notes_on_the_results": {"notes": ["The plasma frequency is 1.58 eV in the ab plane and 0.03 along c, with a root mean square of 1.29.", "The resistivity times λ is 73.7 × 10⁻¹⁶ Ω m² in the ab plane and over 100000 along c, with a harmonic mean of 110. A product of over 999 isn't given as a value, since it is only rough, and the k-mesh's noise can make it far too low.", "The mean plasma frequency is 0.72 eV for the majority spin and 1.07 eV for the minority spin, which add in squares. In these sums the two spins have 0.05 and 0.08 states per eV and atom, with root-mean-square velocities of 3.06 and 3.55 × 10⁵ m/s. With one relaxation time, the current's spin polarisation is 37%, in favour of the minority spin.", "A plasma frequency under 0.2 eV may be mostly the k-mesh's noise.", "In this method it has few carriers, whose number rests on a slight overlap of the bands, so these figures are only rough.", "The remaining notes are on the crystal's structure and ground state.", "The magnetic order is undecided, since the lowest states are too close to rank with confidence.", "The moments vanish in a run with spin–orbit coupling, so the magnetic order that is given may exist only without it."]}, "run_times": {"this_property": ["r²SCAN+rVV10 single point with band energies, 12 runs (9 atoms, 900 k-points, spin-polarised): from 29 s (bands at 48 k-points) to 1.9 min (bands at 320 k-points) on 16 vCPUs (AMD EPYC), summing to 13 min.", "BoltzTraP2, band interpolation and Boltzmann transport, 5 runs (9 atoms, 12 bands): from 4 s (48 irreducible k-points) to 33 s (2,260 irreducible k-points) on 4 vCPUs (Intel Xeon), summing to 56 s.", "Together these used 3.5 vCPU-hours."]}}